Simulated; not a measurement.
{"formula": "C13H12BrF3O2", "space_group": "P2_1", "property": "electric field gradients and quadrupole couplings", "method": {"name": "r²SCAN+rVV10", "program": "dft", "known_error": "In our tests on 74 crystals, 83 quadrupole couplings of various elements lay typically 10% from the measured ones, and within 25% four times in five, though small ones can be far off."}, "notes": ["The gradients are for atoms at rest. Vzz is the tensor's principal value of largest size. A coupling is the size of eQVzz/h, for the isotope's tabulated quadrupole moment Q (Stone, IAEA, INDC(NDS)-0833, 2021). A site's number counts its element's sites in the structure's order.", "Our tests had no ²H. Where water or a CH₃, NH₃ or NH₄ group turns, a measured coupling is an average, and can be far smaller.", "The remaining notes are on the crystal's structure and ground state.", "In a crystal of molecules, the gap in r²SCAN+rVV10 was typically 35 to 45% narrower than by G₀W₀ in our tests."], "caution": "Some of these results are doubtful; see the notes after them.", "structure": {"cell": {"a": 5.624, "b": 7.421, "c": 15.333, "beta": 100.75}, "sites": [["C", "2a", 0.0212, 0.0072, 0.3204], ["C", "2a", 0.0372, 0.9712, -0.0011], ["C", "2a", 0.0486, 0.6781, 0.634], ["C", "2a", 0.0496, 1, 0.1596], ["C", "2a", 0.135, 0.0573, 0.2421], ["C", "2a", 0.133, 0.9942, 0.9224], ["C", "2a", 0.1608, 0.0288, 0.0821], ["C", "2a", 0.2063, 0.9014, 0.388], ["C", "2a", 0.2548, 0.7133, 0.3572], ["C", "2a", 0.3582, 0.0748, 0.9301], ["C", "2a", 0.3878, 0.1103, 0.0871], ["C", "2a", 0.4839, 0.6282, 0.4046], ["C", "2a", 0.4861, 0.1341, 0.0115], ["H", "2a", 0.0356, 0.9486, 0.8585], ["H", "2a", 0.1179, 0.423, 0.8525], ["H", "2a", 0.137, 0.4055, 0.006], ["H", "2a", 0.1407, 0.8865, 0.4507], ["H", "2a", 0.1569, 0.2962, 0.7242], ["H", "2a", 0.3015, 0.1347, 0.258], ["H", "2a", 0.3784, 0.9736, 0.4031], ["H", "2a", 0.3387, 0.6968, 0.9844], ["H", "2a", 0.3632, 0.203, 0.6124], ["H", "2a", 0.4965, 0.6428, 0.4761], ["H", "2a", 0.4914, 0.1541, 0.1503], ["H", "2a", 0.4938, 0.4874, 0.3861], ["O", "2a", 0.1155, 0.6371, 0.2983], ["O", "2a", 0.1991, 0.4137, 0.7028], ["Br", "2a", 0.508, 0.0964, 0.8295], ["F", "2a", 0.1541, 0.6374, 0.5638], ["F", "2a", 0.1465, 0.2797, 0.398], ["F", "2a", 0.2057, 0.7802, 0.6887]], "relaxed_in": "r²SCAN+rVV10", "starting_structure": "a measured one from the Crystallography Open Database"}, "values": {"sites": {"C1": {"Vzz_1e21_V_per_m2": 2.44, "asymmetry": 0.53}, "C2": {"Vzz_1e21_V_per_m2": 2.99, "asymmetry": 0.04}, "C3": {"Vzz_1e21_V_per_m2": -4.5, "asymmetry": 0.08}, "C4": {"Vzz_1e21_V_per_m2": 3.07, "asymmetry": 0.41}, "C5": {"Vzz_1e21_V_per_m2": -1.89, "asymmetry": 0.95}, "C6": {"Vzz_1e21_V_per_m2": 2.69, "asymmetry": 0.21}, "C7": {"Vzz_1e21_V_per_m2": 2.64, "asymmetry": 0.32}, "C8": {"Vzz_1e21_V_per_m2": 0.68, "asymmetry": 0.45}, "C9": {"Vzz_1e21_V_per_m2": 5.41, "asymmetry": 0.15}, "C10": {"Vzz_1e21_V_per_m2": -3.51, "asymmetry": 0.62}, "C11": {"Vzz_1e21_V_per_m2": 2.91, "asymmetry": 0.04}, "C12": {"Vzz_1e21_V_per_m2": 0.67, "asymmetry": 0.89}, "C13": {"Vzz_1e21_V_per_m2": 2.78, "asymmetry": 0.26}, "H1": {"Vzz_1e21_V_per_m2": 2.85, "asymmetry": 0.07, "isotope": "2H", "quadrupole_coupling_size_MHz": 0.197, "highest_NQR_line_MHz": 0.151}, "H2": {"Vzz_1e21_V_per_m2": 2.78, "asymmetry": 0.07, "isotope": "2H", "quadrupole_coupling_size_MHz": 0.192, "highest_NQR_line_MHz": 0.148}, "H3": {"Vzz_1e21_V_per_m2": 2.83, "asymmetry": 0.06, "isotope": "2H", "quadrupole_coupling_size_MHz": 0.195, "highest_NQR_line_MHz": 0.15}, "H4": {"Vzz_1e21_V_per_m2": 2.68, "asymmetry": 0.04, "isotope": "2H", "quadrupole_coupling_size_MHz": 0.185, "highest_NQR_line_MHz": 0.141}, "H5": {"Vzz_1e21_V_per_m2": 3.62, "asymmetry": 0.14, "isotope": "2H", "quadrupole_coupling_size_MHz": 0.25, "highest_NQR_line_MHz": 0.196}, "H6": {"Vzz_1e21_V_per_m2": 2.83, "asymmetry": 0.09, "isotope": "2H", "quadrupole_coupling_size_MHz": 0.196, "highest_NQR_line_MHz": 0.151}, "H7": {"Vzz_1e21_V_per_m2": 2.72, "asymmetry": 0.05, "isotope": "2H", "quadrupole_coupling_size_MHz": 0.188, "highest_NQR_line_MHz": 0.143}, "H8": {"Vzz_1e21_V_per_m2": 2.85, "asymmetry": 0.06, "isotope": "2H", "quadrupole_coupling_size_MHz": 0.197, "highest_NQR_line_MHz": 0.151}, "H9": {"Vzz_1e21_V_per_m2": 2.7, "asymmetry": 0.02, "isotope": "2H", "quadrupole_coupling_size_MHz": 0.186, "highest_NQR_line_MHz": 0.141}, "H10": {"Vzz_1e21_V_per_m2": 2.82, "asymmetry": 0.05, "isotope": "2H", "quadrupole_coupling_size_MHz": 0.195, "highest_NQR_line_MHz": 0.148}, "H11": {"Vzz_1e21_V_per_m2": 2.86, "asymmetry": 0.07, "isotope": "2H", "quadrupole_coupling_size_MHz": 0.198, "highest_NQR_line_MHz": 0.152}, "H12": {"Vzz_1e21_V_per_m2": 2.84, "asymmetry": 0.03, "isotope": "2H", "quadrupole_coupling_size_MHz": 0.196, "highest_NQR_line_MHz": 0.148}, "O1": {"Vzz_1e21_V_per_m2": -17.7, "asymmetry": 0.31, "isotope": "17O", "quadrupole_coupling_size_MHz": 10.9, "highest_NQR_line_MHz": 3.22}, "O2": {"Vzz_1e21_V_per_m2": -17.3, "asymmetry": 0.91, "isotope": "17O", "quadrupole_coupling_size_MHz": 10.7, "highest_NQR_line_MHz": 2.88}, "Br": {"Vzz_1e21_V_per_m2": 73.2, "asymmetry": 0.15, "Vzz_axis": "towards a neighbouring C", "isotope": "79Br", "quadrupole_coupling_size_MHz": 547, "highest_NQR_line_MHz": 274}, "F1": {"Vzz_1e21_V_per_m2": 26.9, "asymmetry": 0.02}, "F2": {"Vzz_1e21_V_per_m2": 27.0, "asymmetry": 0.02}, "F3": {"Vzz_1e21_V_per_m2": 27.4, "asymmetry": 0.03}}}, "ground_state": {"method": "r²SCAN+rVV10", "program": "dft", "energy_above_hull_meV_per_atom": 236, "magnetic_order": "none"}, "notes_on_the_results": {"notes": ["Among the atoms of Br, Vzz lies along 2 different directions.", "By Löwdin's projections, Br's p orbital along the axis of Vzz holds 1.20 electrons, and the two across it 1.94 each on average. These counts move charge from anions to cations, so they compare only between sites with like neighbours, and to about 0.03 electron. In our tests such counts followed large changes of a gradient, but not always those of about 10%.", "Where the asymmetry is near 1, Vzz's sign and axis say little.", "The remaining notes are on the crystal's structure and ground state.", "Its volume ends 9% smaller than in the measured structure from which it began. The calculation leaves out thermal and zero-point expansion."]}, "run_times": {"this_property": ["r²SCAN+rVV10 single point with electric field gradients (62 atoms, 72 k-points): 32 s on 16 vCPUs (AMD EPYC).", "r²SCAN+rVV10 single point (62 atoms, 72 k-points): 44 s on 16 vCPUs (AMD EPYC).", "Together these used 20 vCPU-minutes."]}}